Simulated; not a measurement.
{"film": "amorphous InGaZnO₄ of low density (5.24 g/cm³)", "defect": "one added H", "series": "Added H atoms in amorphous InGaZnO₄ of low density (5.24 g/cm³), from site to site", "method": "Plane-wave PAW DFT in our DFT code, at the one k-point (¼, ¼, ¼) and at the film's own fixed lattice. r²SCAN found the structures, with the middle of a smooth cutoff at 330 eV in the searches and then at 540 eV. HSE06, DD-PBE0 and HISS are single points at those structures, at 510 eV. DD-PBE0 has 1/ε∞ = 0.307 of exact exchange, by the film's calculated ε∞, and HISS is a double range-separated hybrid. An even number of electrons was relaxed without spin, and then tested for a lower magnetic state in r²SCAN, but in the hybrids only at saddles with a narrow gap. \"HSE06, relaxed\" is no single point, but has each structure converged again in HSE06. At each charge DFT relaxed starting structures about the site, and for a full shell that stayed there a learned potential proposed more. The lowest form at the site was taken, which needn't be the lowest in the cell. Where hops were searched, it then settled, step by step, into any lower minimum that it reaches with its electrons kept, either over less than 0.2 eV or, if that minimum is no hop away, by a way no higher than its lowest hop. Values are for the settled form unless they say otherwise. H was searched throughout one sphere, of radius 3.5 Å about an O, so its forms lie at different places. At +1 it's a hydroxyl. At −1 it was searched as H⁻ on metal, and separately as a hydroxyl beside two electrons that metals trap within 4.2 Å of the H, and a level takes the lower of those in each method unless it says otherwise. That second search mostly began by drawing two metals together as the O between them made way. It had no learned potential, hops or settling, so how fast its form arises is unknown, and charge 0 wasn't started from it. A hop moves an O or H by over 1.5 Å to another site, or changes what an H is bonded to. It keeps any trapped electrons at every minimum and saddle on its way, and in r²SCAN has a barrier back of at least 0.15 eV. Its barrier is r²SCAN's highest saddle over the start, with no zero-point energy or correction for images. Where it has several, those within 0.1 eV of that one were tested too, and some lower ones, as where its prefactor is large. Its rate adds the waiting time over any of them that lengthens the wait by a quarter or more in some method. An untested one may still be the slowest. A rate is along that one way, and counts no time in any minimum but the start. A hop's end may fall further. A single hop may be undone, so these aren't the activation energies of diffusion. Climbing-image nudged elastic bands (NEBs) ran towards the likeliest neighbouring minima. A saddle was sought at each hump, and any that converged was relaxed down both sides, until saddles, or NEBs with no hump, joined the two ends, or a few rounds had run. The lowest hops found are given, with each sort of end in turn. Rates are from harmonic transition-state theory with quantum modes and no thermal expansion, times Skodje and Truhlar's tunnelling factor for a parabolic barrier. A prefactor is one saddle's rate divided by exp(−barrier/kT), so it includes the zero-point energy, which the barrier leaves out. Every method's rate has r²SCAN's prefactor, in which any other mode within 15 cm⁻¹ of zero counts as 15. The modes are the whole cell's, at the lower cutoff. Structures and charges are r²SCAN's. In, Ga and Zn count as bonded to O within 2.65, 2.35 and 2.5 Å, and to H within 2.45, 2.2 and 2.25. A bond to O is broken or made if it passes that by 0.15 Å on both sides. Coordinates are in Å from the O, the vacant site, the H or the middle of two H.", "film's_making": "The film is modelled by 8 cubic, periodic and stoichiometric cells of 168 atoms, with no surface and no hydrogen of their own. A learned potential cooled each from a melt, at 10 K/ps from 1,900 to 700 K, in a swollen box that it then released, which left it less dense, with wider voids. r²SCAN relaxed the cells to zero pressure, though a cube keeps a shear stress of about 1 GPa, and aged them: it put a vacancy (neutral, and +2) or a proton at each O, or a hydride beside each metal atom, relaxed, undid that and relaxed again, and kept any form that was over 0.04 eV lower with no O–O or metal–metal bond. A wider search can still find lower ones. A sputtered or ALD film isn't made so, and its structure may differ.", "known_errors": "At 34 sites r²SCAN's search was repeated with twice the effort and another seed. Of their 50 lowest barriers, 37 stayed within 0.05 eV. The rest moved by a median of 24%, and three several-fold, mostly as the defect began in another form. At the full cutoff and with opposite finite differences, 12 hops' r²SCAN prefactors moved by 0.08 of a decade (root mean square; 20%), but the harmonic approximation itself wasn't tested. Converged again in cells eight times as large, in r²SCAN at the lower cutoff, 61 barriers moved by 0.10 eV (root mean square; 12% of their mean), and most where the defect rearranges the film widely. Nine more had saddles whose filled level lay over r²SCAN's conduction edge or within 0.3 eV of it, and at least four of those ionised. Even with their electrons kept at the defect, the nine fell by 25% on average (17% in HSE06 at those structures), and two by over 75%. At the same structures, 31 r²SCAN barriers differed in VASP by 0.05 eV (root mean square; 6%). Against the RPA at the same structures, 36 barriers of defects with H were on average 12% lower in r²SCAN, and 7 to 8% in HSE06 and DD-PBE0, while HISS's scattered by 12%. For 24 of bare vacancies, the root mean square difference was 5% in HSE06 and DD-PBE0, 10% in r²SCAN and 14% in HISS. ", "lab_check": "We found no measurement of single hops in a film, or of H⁻'s, so only H⁺'s long-range diffusion was tested. For H⁺ in crystalline In₂O₃, HSE06's diffusivity at 450 °C was 6 times the measured one, within our bar of 30 times, but its activation energy was 44% (0.21 eV) too high, which misses our bar of 25%. In amorphous InGaZnO₄, HSE06's diffusivity (a geometric mean of eight cells) was off from four measured ones by a factor of 12 (from the logarithms' root mean square), within the bar of 30, being about 12 times too low at 100 °C and 19 times too high at 400. Its activation energy was 54% (0.44 eV) over the slope through those four, which misses the bar of 25%, and the other methods' were 46 to 68% over. The search was widened after the first comparison, in which HSE06 had a factor of 14 and 61%. The four are from one study, by way of a later paper's figure, of films rich in H whose ratio we took to be 1:1:1, and don't lie on one line: deuterium's slope up to 200 °C is 0.89 eV, and H's from 300 °C is 1.29. In crystalline ZnO, where we set no bar as measured slopes disagree, HSE06's diffusivity at 300 °C was about 85 times two measured ones, which traps may lower. Models of films' anneals and transistors' drift that were built on like calculations have missed their tests against measurements.", "cell": {"atoms": "In24 Ga24 Zn24 O96", "side_Å": 13.19, "film's_density_g/cm³": 5.24}, "site": "cell 5, site 151, an O that was chosen at random, apart from its cell's others", "charges": [{"charge": "+1", "start": {"hydrogen_is": "a hydroxyl", "hydrogen": [{"nearest_O_Å": 1.001, "next_O_Å": 1.67, "between_those_O_Å": 2.62, "nearest_O's_metals": "In at 2.11 Å (4 O), In at 2.31 Å (6 O)", "Bader_charge_e": 0.62}]}, "search": "33 relaxations at neighbouring places, 47 NEBs and 56 saddles, after pooling with another search in this cell", "hops": [{"hop": "the proton moves to another O", "saddles_on_the_way": 2, "H_moves_Å": [1.52], "film's_change": {"furthest_move": "Zn by 1.15 Å", "move_over_0.5_Å": "1 Zn, 5 O and 1 In", "bonds_broken": "2 In–O and 1 Zn–O", "bonds_made": "3 In–O and 3 Zn–O"}, "saddle": {"its_unstable_mode_moves_most": "H", "hydrogen": [{"nearest_O_Å": 1.145, "next_O_Å": 1.3, "between_those_O_Å": 2.42, "nearest_O's_metals": "Ga at 2.06 Å (5 O), In at 2.13 Å (5 O), In at 2.31 Å (6 O)", "Bader_charge_e": 0.62}], "atoms_within_3.5_Å_of_the_moving_H_xyz": "H 0.00 0.00 0.00; O -0.63 0.29 0.91; O 0.98 -0.24 -0.82; In 1.66 -1.66 0.71; Ga -1.43 2.05 0.21; O 0.42 2.63 0.52; O -1.88 1.44 -1.48; In 0.88 1.29 2.35; O 0.23 -2.94 -0.09; In 0.66 -1.29 -2.59; In -2.26 -0.54 1.99; O 2.23 -0.32 2.15; In 2.00 2.34 -0.88; O -2.39 -1.99 -0.89; Zn -0.55 1.71 -3.00", "imaginary_wavenumber_cm⁻¹": 473}, "end": {"hydrogen_is": "a hydroxyl", "hydrogen": [{"nearest_O_Å": 0.982, "next_O_Å": 1.91, "between_those_O_Å": 2.76, "nearest_O's_metals": "In at 2.16 Å (6 O), In at 2.27 Å (5 O)", "Bader_charge_e": 0.61}]}, "end_over_the_start_eV": {"r²SCAN": 0.17, "HSE06": 0.22, "DD-PBE0": 0.19, "HISS": 0.14, "HSE06, relaxed": 0.22}, "barrier_eV": {"r²SCAN": 0.4, "HSE06": 0.47, "DD-PBE0": 0.45, "HISS": 0.45, "HSE06, relaxed": 0.46}, "barrier's_range_across_methods": {"eV": 0.07, "percent_of_their_mean": 15}, "repeats": [{"method": "Exact exchange with RPA correlation in our DFT code, on r²SCAN's orbitals, with a screening cutoff of 200 eV and at the same k-point and structures. The program warns of so coarse a mesh, but in one InGaZnO₄ cell a 2×2×2 one moved a level and two barriers by under 0.01 eV (about 1% of a barrier).", "barrier_eV": 0.49}], "zero-point_change_eV": -0.08, "other_saddles_that_slow_it": [{"over_r²SCAN's_highest_eV": {"r²SCAN": 0.0, "HSE06": 0.0, "DD-PBE0": -0.01, "HISS": -0.05}, "imaginary_wavenumber_cm⁻¹": 110, "zero-point_change_eV": 0.0, "prefactor_THz": {"100 °C": 10.0, "250 °C": 12.0, "400 °C": 12.0}}], "rates": {"100 °C": {"prefactor_THz": 81.0, "log10_of_the_rate_per_second": {"r²SCAN": 7.6, "HSE06": 6.6, "DD-PBE0": 7.0, "HISS": 7.4, "HSE06, relaxed": 6.7}, "range_in_decades": 1.0, "H's_rate_over_D's": 1.3}, "250 °C": {"prefactor_THz": 41.0, "log10_of_the_rate_per_second": {"r²SCAN": 9.1, "HSE06": 8.4, "DD-PBE0": 8.7, "HISS": 9.0, "HSE06, relaxed": 8.5}, "range_in_decades": 0.7, "H's_rate_over_D's": 1.3}, "400 °C": {"prefactor_THz": 28.0, "log10_of_the_rate_per_second": {"r²SCAN": 9.9, "HSE06": 9.4, "DD-PBE0": 9.6, "HISS": 9.8, "HSE06, relaxed": 9.5}, "range_in_decades": 0.5, "H's_rate_over_D's": 1.3}}, "notes": ["Its rates, and H's over D's (in r²SCAN), count the other saddle given too, while the barrier and the prefactor beside them are those of r²SCAN's highest alone. A height over it is from single points at both saddles, as the search left them, with spin tested only at a narrow gap. Relaxed HSE06 takes HSE06's."]}, {"hop": "the proton moves to another O", "saddles_on_the_way": 2, "H_moves_Å": [4.37], "film's_change": {"furthest_move": "Zn by 1.17 Å", "move_over_0.5_Å": "1 Zn, 1 In and 4 O", "bonds_broken": "1 In–O and 1 Zn–O", "bonds_made": "2 In–O and 2 Zn–O"}, "saddle": {"its_unstable_mode_moves_most": "H", "hydrogen": [{"nearest_O_Å": 1.203, "next_O_Å": 1.23, "between_those_O_Å": 2.43, "nearest_O's_metals": "Zn at 1.97 Å (4 O), In at 2.08 Å (4 O), In at 2.41 Å (6 O)", "Bader_charge_e": 0.61}], "atoms_within_3.5_Å_of_the_moving_H_xyz": "H 0.00 0.00 0.00; O -0.08 1.14 -0.37; O 0.14 -1.11 0.50; Zn -1.87 0.64 -1.01; In 0.96 1.55 1.39; In -0.42 -2.40 -1.09; O -1.72 -1.04 -1.92; Zn 2.37 -1.42 0.39; O 2.46 0.28 1.70; In 0.01 -2.08 2.37; O -0.77 1.64 2.61; O -3.12 0.33 0.55; O 1.62 -2.49 -1.24; Ga -2.55 0.89 2.22", "imaginary_wavenumber_cm⁻¹": 764}, "end": {"hydrogen_is": "a hydroxyl", "hydrogen": [{"nearest_O_Å": 0.967, "next_O_Å": 2.58, "between_those_O_Å": 2.88, "nearest_O's_metals": "Zn at 2.03 Å (4 O), In at 2.14 Å (5 O), In at 2.31 Å (6 O)", "Bader_charge_e": 0.62}]}, "end_over_the_start_eV": {"r²SCAN": -0.05, "HSE06": 0.01, "DD-PBE0": -0.01, "HISS": -0.03, "HSE06, relaxed": 0.01}, "barrier_eV": {"r²SCAN": 0.78, "HSE06": 0.82, "DD-PBE0": 0.82, "HISS": 0.82, "HSE06, relaxed": 0.82}, "barrier's_range_across_methods": {"eV": 0.05, "percent_of_their_mean": 6}, "zero-point_change_eV": -0.12, "rates": {"100 °C": {"prefactor_THz": 180.0, "log10_of_the_rate_per_second": {"r²SCAN": 3.8, "HSE06": 3.1, "DD-PBE0": 3.2, "HISS": 3.1, "HSE06, relaxed": 3.1}, "range_in_decades": 0.6, "H's_rate_over_D's": 4.1}, "250 °C": {"prefactor_THz": 61.0, "log10_of_the_rate_per_second": {"r²SCAN": 6.3, "HSE06": 5.9, "DD-PBE0": 5.9, "HISS": 5.9, "HSE06, relaxed": 5.9}, "range_in_decades": 0.4, "H's_rate_over_D's": 2.7}, "400 °C": {"prefactor_THz": 35.0, "log10_of_the_rate_per_second": {"r²SCAN": 7.7, "HSE06": 7.4, "DD-PBE0": 7.4, "HISS": 7.4, "HSE06, relaxed": 7.4}, "range_in_decades": 0.3, "H's_rate_over_D's": 2.2}}}, {"hop": "the proton moves to another O", "saddles_on_the_way": 2, "H_moves_Å": [2.33], "film's_change": {"furthest_move": "Zn by 1.17 Å", "move_over_0.5_Å": "2 Zn, 1 In and 4 O", "bonds_broken": "1 In–O and 2 Zn–O", "bonds_made": "2 In–O and 2 Zn–O"}, "saddle": {"its_unstable_mode_moves_most": "H", "hydrogen": [{"nearest_O_Å": 1.145, "next_O_Å": 1.38, "between_those_O_Å": 2.5, "nearest_O's_metals": "Ga at 1.91 Å (5 O), Ga at 1.92 Å (4 O)", "Bader_charge_e": 0.63}], "atoms_within_3.5_Å_of_the_moving_H_xyz": "H 0.00 0.00 0.00; O -0.89 0.72 0.01; O 1.28 -0.52 0.04; Ga -0.58 1.45 1.74; Zn 0.49 1.27 -2.03; O 0.17 -0.26 2.55; O 0.30 -0.48 -2.67; In 1.46 -1.80 -1.58; Ga -2.50 1.05 -0.98; In 1.88 -1.52 1.79; O -1.63 -2.52 0.60; O 1.23 2.10 1.98; O 2.07 2.08 -1.38; In 2.75 1.92 0.51", "imaginary_wavenumber_cm⁻¹": 757}, "end": {"hydrogen_is": "a hydroxyl", "hydrogen": [{"nearest_O_Å": 0.982, "next_O_Å": 2.12, "between_those_O_Å": 3.09, "nearest_O's_metals": "Ga at 1.93 Å (4 O), Ga at 1.96 Å (5 O)", "Bader_charge_e": 0.63}]}, "end_over_the_start_eV": {"r²SCAN": 0.46, "HSE06": 0.53, "DD-PBE0": 0.53, "HISS": 0.54, "HSE06, relaxed": 0.53}, "barrier_eV": {"r²SCAN": 0.94, "HSE06": 0.97, "DD-PBE0": 0.99, "HISS": 1.0, "HSE06, relaxed": 0.96}, "barrier's_range_across_methods": {"eV": 0.06, "percent_of_their_mean": 7}, "zero-point_change_eV": -0.12, "rates": {"100 °C": {"prefactor_THz": 840.0, "log10_of_the_rate_per_second": {"r²SCAN": 2.2, "HSE06": 1.8, "DD-PBE0": 1.5, "HISS": 1.4, "HSE06, relaxed": 1.9}, "range_in_decades": 0.9, "H's_rate_over_D's": 3.7}, "250 °C": {"prefactor_THz": 300.0, "log10_of_the_rate_per_second": {"r²SCAN": 5.4, "HSE06": 5.1, "DD-PBE0": 4.9, "HISS": 4.8, "HSE06, relaxed": 5.2}, "range_in_decades": 0.6, "H's_rate_over_D's": 2.5}, "400 °C": {"prefactor_THz": 180.0, "log10_of_the_rate_per_second": {"r²SCAN": 7.2, "HSE06": 7.0, "DD-PBE0": 6.8, "HISS": 6.8, "HSE06, relaxed": 7.1}, "range_in_decades": 0.5, "H's_rate_over_D's": 2.0}}}, {"hop": "the proton moves to another O", "saddles_on_the_way": 1, "H_moves_Å": [2.99], "film's_change": {"furthest_move": "Zn by 1.20 Å", "move_over_0.5_Å": "1 Zn, 1 In and 2 O", "bonds_broken": "2 In–O and 1 Zn–O", "bonds_made": "1 In–O and 2 Zn–O"}, "saddle": {"its_unstable_mode_moves_most": "H", "hydrogen": [{"nearest_O_Å": 1.22, "next_O_Å": 1.23, "between_those_O_Å": 2.45, "nearest_O's_metals": "In at 2.08 Å (4 O), In at 2.13 Å (5 O)", "Bader_charge_e": 0.59}], "atoms_within_3.5_Å_of_the_moving_H_xyz": "H 0.00 0.00 0.00; O -1.05 0.52 -0.34; O 1.10 -0.44 0.33; Zn 1.48 0.76 -1.18; In -1.74 -0.27 1.51; O 0.38 -0.21 -2.62; O -0.32 0.77 2.59; In -1.65 -0.28 -2.16; Zn 1.49 -0.16 2.32; O 1.31 2.43 0.02; In 1.55 -2.46 -0.33; O -2.35 -1.97 0.54; O 0.32 -2.93 1.33; In -0.40 3.46 -0.29", "imaginary_wavenumber_cm⁻¹": 873}, "end": {"hydrogen_is": "a hydroxyl", "hydrogen": [{"nearest_O_Å": 0.974, "next_O_Å": 1.96, "between_those_O_Å": 2.85, "nearest_O's_metals": "Zn at 2.05 Å (4 O), Zn at 2.11 Å (4 O), In at 2.25 Å (6 O)", "Bader_charge_e": 0.54}]}, "end_over_the_start_eV": {"r²SCAN": 0.76, "HSE06": 0.79, "DD-PBE0": 0.75, "HISS": 0.72, "HSE06, relaxed": 0.77}, "barrier_eV": {"r²SCAN": 0.99, "HSE06": 0.99, "DD-PBE0": 0.95, "HISS": 0.93, "HSE06, relaxed": 0.98}, "barrier's_range_across_methods": {"eV": 0.05, "percent_of_their_mean": 6}, "zero-point_change_eV": -0.07, "rates": {"100 °C": {"prefactor_THz": 49.0, "log10_of_the_rate_per_second": {"r²SCAN": 0.4, "HSE06": 0.3, "DD-PBE0": 0.8, "HISS": 1.1, "HSE06, relaxed": 0.4}, "range_in_decades": 0.7, "H's_rate_over_D's": 3.8}, "250 °C": {"prefactor_THz": 21.0, "log10_of_the_rate_per_second": {"r²SCAN": 3.8, "HSE06": 3.8, "DD-PBE0": 4.1, "HISS": 4.3, "HSE06, relaxed": 3.9}, "range_in_decades": 0.5, "H's_rate_over_D's": 2.6}, "400 °C": {"prefactor_THz": 14.0, "log10_of_the_rate_per_second": {"r²SCAN": 5.7, "HSE06": 5.7, "DD-PBE0": 6.0, "HISS": 6.1, "HSE06, relaxed": 5.8}, "range_in_decades": 0.4, "H's_rate_over_D's": 2.2}}}], "notes": ["The search ended while the defect was still finding lower forms, so few of this one's hops were tried."]}, {"charge": "−1", "start": {"hydrogen_is": "H on metal", "hydrogen": [{"nearest_O_Å": 2.481, "its_metals": "Ga at 1.65 Å (4 O), In at 1.96 Å (5 O)", "Bader_charge_e": -0.47}]}, "search": "22 relaxations at neighbouring places, 13 NEBs and 17 saddles", "ionising": "It can give electrons to the conduction band, as it becomes a hydroxyl. In r²SCAN the lowest such way found has its top 1.36 eV over the start. That is only an upper bound, and has no rate, since the band lies well over its true edge at this k-point.", "hops": [{"hop": "H moves among the metals", "saddles_on_the_way": 1, "H_moves_Å": [2.44], "film's_change": {"furthest_move": "O by 1.07 Å", "move_over_0.5_Å": "3 O", "bonds_broken": "1 In–O and 1 Ga–O", "bonds_made": "1 Ga–O"}, "saddle": {"its_unstable_mode_moves_most": "O", "hydrogen": [{"nearest_O_Å": 2.281, "its_metals": "Ga at 1.70 Å (3 O), In at 2.08 Å (5 O)", "Bader_charge_e": -0.46}], "moving_O's_metals": "Zn at 1.86 Å (4 O), In at 2.13 Å (5 O), In at 2.16 Å (5 O)", "atoms_within_3.5_Å_of_the_moving_O_xyz": "O 0.00 0.00 0.00; Zn 0.66 1.53 0.83; In 0.54 -2.05 0.16; In -1.89 -0.13 -1.02; H -0.27 0.32 -2.24; Ga 1.40 0.07 -2.06; Ga -1.30 -0.46 2.23; O -1.31 -2.17 -1.07; O 2.16 -1.39 -1.10; O -0.01 0.80 2.73; O -2.68 -0.19 1.00; O -0.49 -2.09 1.95; O 2.41 1.22 1.46; O -2.10 2.08 -1.21; O 2.57 -1.51 1.80; O 0.01 3.24 1.27", "imaginary_wavenumber_cm⁻¹": 189}, "end": {"hydrogen_is": "H on metal", "hydrogen": [{"nearest_O_Å": 2.319, "its_metals": "Ga at 1.56 Å (3 O)", "Bader_charge_e": -0.4}]}, "end_over_the_start_eV": {"r²SCAN": 0.7, "HSE06": 0.64, "DD-PBE0": 0.63, "HISS": 0.61, "HSE06, relaxed": 0.62}, "barrier_eV": {"r²SCAN": 1.02, "HSE06": 1.01, "DD-PBE0": 1.05, "HISS": 1.11, "HSE06, relaxed": 1.01}, "barrier's_range_across_methods": {"eV": 0.1, "percent_of_their_mean": 9}, "repeats": [{"method": "Exact exchange with RPA correlation in our DFT code, on r²SCAN's orbitals, with a screening cutoff of 200 eV and at the same k-point and structures. The program warns of so coarse a mesh, but in one InGaZnO₄ cell a 2×2×2 one moved a level and two barriers by under 0.01 eV (about 1% of a barrier).", "barrier_eV": 1.07}], "zero-point_change_eV": -0.04, "rates": {"100 °C": {"prefactor_THz": 76.0, "log10_of_the_rate_per_second": {"r²SCAN": 0.1, "HSE06": 0.2, "DD-PBE0": -0.3, "HISS": -1.1, "HSE06, relaxed": 0.3}, "range_in_decades": 1.3, "H's_rate_over_D's": 1.2}, "250 °C": {"prefactor_THz": 64.0, "log10_of_the_rate_per_second": {"r²SCAN": 4.0, "HSE06": 4.0, "DD-PBE0": 3.7, "HISS": 3.1, "HSE06, relaxed": 4.1}, "range_in_decades": 0.9, "H's_rate_over_D's": 1.1}, "400 °C": {"prefactor_THz": 58.0, "log10_of_the_rate_per_second": {"r²SCAN": 6.1, "HSE06": 6.2, "DD-PBE0": 5.9, "HISS": 5.5, "HSE06, relaxed": 6.2}, "range_in_decades": 0.7, "H's_rate_over_D's": 1.1}}}, {"hop": "from H on metal to a hydroxyl", "saddles_on_the_way": 1, "H_moves_Å": [1.8], "film's_change": {"furthest_move": "Ga by 0.81 Å", "move_over_0.5_Å": "1 Ga and 2 O", "bonds_broken": "1 In–O and 1 Ga–O"}, "saddle": {"its_unstable_mode_moves_most": "H", "hydrogen": [{"nearest_O_Å": 1.361, "next_O_Å": 2.53, "between_those_O_Å": 2.72, "nearest_O's_metals": "Ga at 1.84 Å (4 O), In at 2.29 Å (5 O), In at 2.32 Å (6 O)", "its_metals": "Ga at 1.88 Å (3 O), In at 1.98 Å (5 O)", "Bader_charge_e": 0.03}], "atoms_within_3.5_Å_of_the_moving_H_xyz": "H 0.00 0.00 0.00; O -0.10 -0.94 0.98; Ga 0.06 1.31 -1.35; In -1.01 1.14 1.27; Ga -0.27 -2.34 -0.20; O 1.20 1.30 1.80; O 1.96 1.24 -1.27; O 1.54 -2.27 -0.75; O -1.34 0.71 -2.47; Ga 2.53 1.62 0.43; In 1.78 -0.78 2.34; O -2.82 1.14 0.06; O -1.14 -2.22 -1.79", "imaginary_wavenumber_cm⁻¹": 1311}, "end": {"hydrogen_is": "a hydroxyl", "hydrogen": [{"nearest_O_Å": 0.975, "next_O_Å": 2.28, "between_those_O_Å": 2.64, "nearest_O's_metals": "Ga at 1.88 Å (4 O), In at 2.43 Å (5 O), In at 2.52 Å (6 O)", "Bader_charge_e": 0.55}], "trapped_electrons": {"of_the_highest_filled_level": "Ga with 3 O has 19% (and gains 0.62 e), In with 5 O has 15% (and gains 0.45 e)", "closest_of_those_metals": "Ga–In at 2.64 Å, against 3.81 in the perfect film"}}, "end_over_the_start_eV": {"r²SCAN": 0.64, "HSE06": 0.52, "DD-PBE0": 0.53, "HISS": 0.59, "HSE06, relaxed": 0.48}, "barrier_eV": {"r²SCAN": 1.39, "HSE06": 1.37, "DD-PBE0": 1.4, "HISS": 1.48, "HSE06, relaxed": 1.36}, "barrier's_range_across_methods": {"eV": 0.12, "percent_of_their_mean": 9}, "zero-point_change_eV": -0.04, "rates": {"100 °C": {"prefactor_THz": 130.0, "log10_of_the_rate_per_second": {"HSE06": -4.3, "DD-PBE0": -4.8, "HISS": -5.9, "HSE06, relaxed": -4.2}, "range_in_decades": 1.7, "H's_rate_over_D's": 4.2}, "250 °C": {"prefactor_THz": 47.0, "log10_of_the_rate_per_second": {"HSE06": 0.5, "DD-PBE0": 0.2, "HISS": -0.6, "HSE06, relaxed": 0.6}, "range_in_decades": 1.2, "H's_rate_over_D's": 2.2}, "400 °C": {"prefactor_THz": 33.0, "log10_of_the_rate_per_second": {"HSE06": 3.3, "DD-PBE0": 3.0, "HISS": 2.4, "HSE06, relaxed": 3.3}, "range_in_decades": 0.9, "H's_rate_over_D's": 1.8}}, "notes": ["At the saddle, in r²SCAN, the highest filled level lies over the conduction edge or within 0.3 eV of it, so in a larger cell the band may take its electrons.", "At the end, in r²SCAN, the highest filled level lies over the conduction edge or within 0.3 eV of it, so in a larger cell the band may take its electrons."]}]}], "note_on_the_runs": "A run of rough relaxations has up to four, with the time of all and the steps of the longest.", "run_times": ["rough r²SCAN relaxations of a search, in our DFT code, 11 runs (169 atoms): 130 to 558 s each on 8 vCPUs (AMD EPYC).", "rough r²SCAN bands, with their saddles and descents, in our DFT code, 60 runs (169 atoms): 218 to 2,019 s each on 8 vCPUs (AMD EPYC, AMD EPYC 9755, Intel Xeon).", "rough r²SCAN relaxations of a search, in our DFT code, 4 runs (169 atoms): 575 to 894 s each on 4 vCPUs (Intel Xeon).", "r²SCAN saddle search and single point, in our DFT code, 7 runs (169 atoms): 219 to 507 s each on 8 vCPUs (AMD EPYC, AMD EPYC 9755, Intel Xeon).", "single points in HSE06, DD-PBE0, HISS, with the search for lower states, in our DFT code, 8 runs (169 atoms): 39 to 59 s each on one H100.", "HSE06 saddle search and single point, in our DFT code, 4 runs (169 atoms): 31 to 32 s each on one H100.", "r²SCAN relaxation and single point, in our DFT code, 6 runs (169 atoms): 195 to 396 s each on 8 vCPUs (AMD EPYC, AMD EPYC 9755).", "HSE06 relaxation and single point, in our DFT code, 4 runs (169 atoms): 23 to 41 s each on one H100.", "the whole cell's rough r²SCAN force constants, by finite differences, in our DFT code, 6 runs (169 atoms): 182 to 247 s each on one H100.", "single point with r²SCAN, then the RPA, in our DFT code, 2 runs (169 atoms): 301 to 307 s each on one H100.", "single points in HSE06, DD-PBE0, HISS, with the search for lower states, in our DFT code, 4 runs (169 atoms): 40 to 115 s each on one H200.", "HSE06 saddle search and single point, in our DFT code, 2 runs (169 atoms): 37 to 38 s each on one H200.", "HSE06 relaxation and single point, in our DFT code, 2 runs (169 atoms): 23 to 28 s each on one H200.", "the whole cell's rough r²SCAN force constants, by finite differences, in our DFT code, 3 runs (169 atoms): 178 to 224 s each on one H200.", "single point with r²SCAN, then the RPA, in our DFT code, 2 runs (169 atoms): 98 to 99 s each on one H200.", "single points in r²SCAN, HSE06, DD-PBE0, HISS, with the search for lower states, in our DFT code, 2 runs (169 atoms): 42 to 45 s each on one H100."]}